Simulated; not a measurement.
{"formula": "NaTcRhP2", "space_group": "I-4m2", "property": "Bader charges", "method": {"name": "r²SCAN, with Bader's analysis of the density", "program": "our DFT code", "known_error": "In our tests on over 100 crystals, our DFT code's and VASP's mean charges of an element differed by 0.01 e in the median, and by about 0.3 e at most, in perchlorates, where our DFT code's match a calculation with all the electrons."}, "notes": ["A Bader charge is not an oxidation state: in a salt it's usually smaller, and in an alloy it also counts how the atoms share the space.", "Our own script averages the atoms' charges, and gives any maximum of the density on a bond between two like atoms of a non-metal or metalloid to those atoms.", "Electrons between the atoms, as in an electride, count as an atom's unless the density has a maximum there."], "structure": {"cell": {"a": 4.052, "c": 9.553}, "sites": [["Na", "2a", 0, 0, 0], ["Tc", "2c", 0, 0.5, 0.25], ["Rh", "2d", 0, 0.5, 0.75], ["P", "4e", 0, 0, 0.3713]], "relaxed_in": "r²SCAN", "starting_structure": "a calculated one from the Alexandria database"}, "values": {"mean_charges_e": {"Na": 0.83, "Tc": 0.27, "Rh": -0.32, "P": -0.39}, "mean_basin_volumes_Å3": {"Na": 8.2, "Tc": 17.1, "Rh": 17.9, "P": 17.6}}, "ground_state": {"method": "r²SCAN", "program": "our DFT code", "energy_above_hull_meV_per_atom": 0, "magnetic_order": "none"}, "run_times": {"this_property": ["Our DFT code, r²SCAN single point with Bader charges (5 atoms, 1,152 k-points): 29 s on 4 vCPUs (Intel Xeon)."]}}